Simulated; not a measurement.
{"formula": "Rb2FeGeF6", "space_group": "Immm", "property": "refractive index and optical absorption", "method": {"name": "r²SCAN+U by independent particles, moved to HSE06's gap, without excitons, local fields, phonons or spin–orbit coupling", "program": "dft", "known_error": "We have no test on magnets, and in our tests on 54 other crystals with direct gaps over 1.2 eV, it missed the refractive index measured below the gap by 3% on average."}, "notes": ["In a magnet one shift for all transitions is crude, and those within an ion's own shell, which colour many such crystals, are missing.", "The onsets share the error of HSE06's gap. In our tests on 44 magnetic insulators of 3d metals, HSE06 missed the measured gap, mostly an edge of absorption, by 0.7 eV on average, and was usually too wide.", "The remaining notes are on the crystal's structure and ground state.", "In our tests on five chlorides and bromides, the gap in r²SCAN with a U was up to 1.5 eV too narrow. We have tested no fluoride, whose gap may be several eV too narrow.", "r²SCAN+U can choose the wrong magnetic order, or give one to a crystal that really has none.", "With a U, an order of the d orbitals can distort a crystal far more than it really does."], "caution": "Some of these results are doubtful; see the notes after them.", "structure": {"cell": {"a": 6.015, "b": 6.119, "c": 8.643}, "sites": [["Rb", "4i", 0, 0, 0.248], ["Fe", "2b", 0, 0.5, 0.5], ["Ge", "2d", 0.5, 0, 0.5], ["F", "4j", 0.5, 0, 0.2445], ["F", "8n", 0.2624, 0.2426, 0]], "relaxed_in": "r²SCAN+U (U = 2.5 eV on Fe)", "starting_structure": "a calculated one from the Alexandria database"}, "values": {"refractive_index_at_long_wavelengths": 1.64, "electronic_permittivity": 2.69, "refractive_index_at_589_nm": 1.67, "birefringence_at_long_wavelengths": 0.005, "birefringence_at_589_nm": 0.006, "abbe_number": 32, "onset_of_direct_absorption_at_1_per_μm_eV": 4.82, "onset_above_band_gap_eV": 0.8, "onset_of_direct_absorption_at_10_per_μm_eV": 5.3, "direct_absorption_at_589_nm_per_μm": 0, "efficiency_of_an_ideal_solar_cell_0.5_μm_thick_by_direct_absorption_percent": 0.0}, "ground_state": {"method": "r²SCAN+U", "program": "dft", "energy_above_hull_meV_per_atom": 146, "magnetic_order": "antiferromagnetic"}, "notes_on_the_results": {"notes": ["Every transition is moved up by 0.71 eV, which makes the least direct gap 4.03 eV, as in HSE06. That is also its band gap, to within 0.02 eV.", "The transition across r²SCAN+U's least direct gap is forbidden or nearly so: its Kane energy 2|p|²/m is under 0.01 eV. The first transition at that point whose mean Kane energy is 1 eV or more lies 2.05 eV higher.", "Direct absorption that is under 1 per μm, but can still matter in a thick piece, begins at the least direct gap of 4.03 eV.", "Some polarisation reaches 1 per μm at 4.44 eV, but from 4.48 to 4.79 eV none does, and only at 4.95 eV do they all. By axis, it is first reached at 4.95 eV along a, 4.81 eV along b and 4.80 eV along c. In between, the strongest absorption falls back to 0.59 per μm, at 4.61 eV.", "Up to 11 eV, the mean ε₂, smoothed by 0.1 eV, has peaks of 3.5 at 6.0 eV, 1.7 at 8.9 eV and 1.8 at 10.8 eV.", "The order of its spins splits polarisations that the given structure makes alike, so the spread of the onsets is unsure, and the birefringence may owe something to that order.", "A weaker band lies below the main absorption, and the onset at 1 per μm may be either's.", "The remaining notes are on the crystal's structure and ground state.", "The crystal's relaxation began in space group Fm-3m with 10 atoms in the primitive cell, and didn't keep that symmetry."]}, "run_times": {"this_property": ["HSE06 single point with band energies (20 atoms, 18 k-points, bands at 6 k-points, spin-polarised): 33 s on 16 vCPUs (Intel Xeon).", "r²SCAN+U single point with independent-particle optics (20 atoms, 108 k-points, 166 bands, k·p interpolation between the k-points, spin-polarised): 98 s on 16 vCPUs (Intel Xeon).", "r²SCAN+U single point with independent-particle optics (20 atoms, 108 k-points, 1 k-point for the optics, 44 empty bands, spin-polarised): 33 s on 16 vCPUs (Intel Xeon).", "Together these used 44 vCPU-minutes."]}}